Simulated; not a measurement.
{"material": "amorphous Dy₀.₆Hf₀.₄O₁.₇ on GaN", "family": "amorphous insulators on GaN and silicon carbide", "design": {"channel": "GaN", "host": "Dy", "guest": "Hf", "share": 0.4, "nitrogen": 0}, "what": "one periodic stack of amorphous Dy₀.₆Hf₀.₄O₁.₇ and GaN(0001), with two interfaces", "formula": "Dy24Ga120Hf16H18N120O77", "method": "Quenched from the melt with the learned potential PET-MAD, and partly relaxed in r²SCAN (our DFT code) with the channel's inner planes held. The barriers use this stack's line-up, HSE06 edges for the channel, and dielectric-dependent PBE0 edges for the vibrating glass. The channel is two mirrored halves, whose backs are capped with hydrogen and face each other across a gap.", "check_against_measurements": {"summary": "Barriers for holes were compared with 18 photoemission values from three groups, mostly of simple oxides on GaN. A change of insulator within one group's values was 0.63 eV off, against 1.03 eV for predicting no change, but among the metal oxides alone it was hardly better than predicting no change. Barriers for electrons failed the same check (1.6 eV off, no better than no change), and oxynitrides, the interface's own dipole and the other properties are unchecked.", "properties": {"barrier for holes": {"bar": "missed, with an error in a change of 0.63 eV, where 0.5 was allowed and predicting no change gives 1.03", "least_change_taken_as_resolved": "0.65 eV"}}, "failed": {"barrier for electrons": "an error in a change of 1.63 eV, against a bar of 0.50 and 1.60 for predicting no change"}}, "known_limit": "Against 12 measured cases on GaN and SiC, ten of this method's conduction edges were within about 0.8 eV, as often high as low. MgO's was about 3 eV too low, and that of an oxide of Al and Ti 1.5 eV too high. So a change in the barrier for electrons between insulators was no better than predicting none. Where our DFT code holds a lanthanide's 4f shell in the core, it uses pslibrary's PAW files with an added f projector. That projector was set by agreement with VASP, so a repeat in VASP isn't wholly independent.", "caveats": ["The learned potential treated Dy as Y. DFT has Dy with its 4f shell in the core, so the edges leave out any 4f levels.", "By our own rule, a cell is partly crystallised if its cations' strongest Bragg peak is over half a perfect crystal's. Glassy ones have 0.15 to 0.4 of it, and some lie between.", "The hybrid's gaps of these glasses can miss those of real films by about 2 eV either way. Silica's is 9.9 eV against a measured 8.9 (Afanas'ev and Stesmans, 2000), and MgO's barriers on GaN are 2.3 eV for holes and 0.1 for electrons, against a measured 1.2 and 2.8 (Supardan and colleagues, 2019)."], "quench_ps": 13.8, "partly_crystallised": false, "strongest_bragg_peak_of_the_cations": 0.244, "barriers_ev": {"electrons": 1.876, "holes": 1.031}, "r2scan_gap_at_one_k_point_ev": 1.853, "largest_force_left_ev_angstrom": 0.088, "structure_from_learned_potential": {"lattice_angstrom": [[9.567, 5.524, 0.0], [-9.567, 5.524, 0.0], [0.0, 0.0, 47.771]], "sites_fractional": [["Ga", 0.0008, 0.4995, 0.58], ["Ga", 0.1645, 0.8323, 0.5903], ["Ga", 0.9965, 0.9977, 0.587], ["Ga", 0.1687, 0.3315, 0.5886], ["Ga", 0.3338, 0.6633, 0.589], ["Ga", 0.3318, 0.1637, 0.5867], ["Ga", 0.4983, 0.499, 0.5866], ["Ga", 0.6658, 0.8351, 0.5894], ["Ga", 0.4962, 0.9959, 0.5862], ["Ga", 0.6627, 0.3282, 0.5897], ["Ga", 0.8334, 0.6663, 0.5854], ["Ga", 0.8312, 0.1615, 0.5904], ["N", 0.1692, 0.6665, 0.5744], ["N", 0.3285, 0.9953, 0.5736], ["N", 0.1649, 0.1657, 0.5738], ["N", 0.3317, 0.498, 0.5739], ["N", 0.4974, 0.8285, 0.5741], ["N", 0.5013, 0.333, 0.5742], ["N", 0.6652, 0.6676, 0.5743], ["N", 0.8302, 0.9992, 0.574], ["N", 0.6671, 0.1662, 0.5751], ["N", 0.83, 0.4939, 0.5737], ["N", 0.9997, 0.832, 0.5736], ["N", 1.0, 0.3303, 0.5751], ["Ga", 0.1697, 0.6695, 0.5328], ["Ga", 0.3323, 0.9991, 0.5332], ["Ga", 0.1665, 0.1664, 0.5332], ["Ga", 0.3329, 0.4999, 0.5332], ["Ga", 0.5002, 0.8325, 0.5334], ["Ga", 0.5003, 0.3331, 0.5332], ["Ga", 0.666, 0.6677, 0.5333], ["Ga", 0.8324, 0.9996, 0.5335], ["Ga", 0.6673, 0.167, 0.5339], ["Ga", 0.8308, 0.4986, 0.5322], ["Ga", 0.001, 0.8339, 0.5332], ["Ga", 0.9999, 0.3303, 0.5329], ["N", 0.0, 0.5, 0.5196], ["N", 0.1667, 0.8333, 0.5196], ["N", 0.0, 0.0, 0.5196], ["N", 0.1667, 0.3333, 0.5196], ["N", 0.3333, 0.6667, 0.5196], ["N", 0.3333, 0.1667, 0.5196], ["N", 0.5, 0.5, 0.5196], ["N", 0.6667, 0.8333, 0.5196], ["N", 0.5, 0.0, 0.5196], ["N", 0.6667, 0.3333, 0.5196], ["N", 0.8333, 0.6667, 0.5196], ["N", 0.8333, 0.1667, 0.5196], ["Ga", 0.0, 0.5, 0.4786], ["Ga", 0.1667, 0.8333, 0.4786], ["Ga", 0.0, 0.0, 0.4786], ["Ga", 0.1667, 0.3333, 0.4786], ["Ga", 0.3333, 0.6667, 0.4786], ["Ga", 0.3333, 0.1667, 0.4786], ["Ga", 0.5, 0.5, 0.4786], ["Ga", 0.6667, 0.8333, 0.4786], ["Ga", 0.5, 0.0, 0.4786], ["Ga", 0.6667, 0.3333, 0.4786], ["Ga", 0.8333, 0.6667, 0.4786], ["Ga", 0.8333, 0.1667, 0.4786], ["N", 0.1667, 0.6667, 0.4652], ["N", 0.3333, 1.0, 0.4652], ["N", 0.1667, 0.1667, 0.4652], ["N", 0.3333, 0.5, 0.4652], ["N", 0.5, 0.8333, 0.4652], ["N", 0.5, 0.3333, 0.4652], ["N", 0.6667, 0.6667, 0.4652], ["N", 0.8333, 1.0, 0.4652], ["N", 0.6667, 0.1667, 0.4652], ["N", 0.8333, 0.5, 0.4652], ["N", 0.0, 0.8333, 0.4652], ["N", 1.0, 0.3333, 0.4652], ["Ga", 0.1667, 0.6667, 0.4242], ["Ga", 0.3333, 1.0, 0.4242], ["Ga", 0.1667, 0.1667, 0.4242], ["Ga", 0.3333, 0.5, 0.4242], ["Ga", 0.5, 0.8333, 0.4242], ["Ga", 0.5, 0.3333, 0.4242], ["Ga", 0.6667, 0.6667, 0.4242], ["Ga", 0.8333, 1.0, 0.4242], ["Ga", 0.6667, 0.1667, 0.4242], ["Ga", 0.8333, 0.5, 0.4242], ["Ga", 0.0, 0.8333, 0.4242], ["Ga", 1.0, 0.3333, 0.4242], ["N", 0.0, 0.5, 0.4108], ["N", 0.1667, 0.8333, 0.4108], ["N", 0.0, 0.0, 0.4108], ["N", 0.1667, 0.3333, 0.4108], ["N", 0.3333, 0.6667, 0.4108], ["N", 0.3333, 0.1667, 0.4108], ["N", 0.5, 0.5, 0.4108], ["N", 0.6667, 0.8333, 0.4108], ["N", 0.5, 0.0, 0.4108], ["N", 0.6667, 0.3333, 0.4108], ["N", 0.8333, 0.6667, 0.4108], ["N", 0.8333, 0.1667, 0.4108], ["Ga", 0.0, 0.5, 0.3699], ["Ga", 0.1667, 0.8333, 0.3699], ["Ga", 0.0, 0.0, 0.3699], ["Ga", 0.1667, 0.3333, 0.3699], ["Ga", 0.3333, 0.6667, 0.3699], ["Ga", 0.3333, 0.1667, 0.3699], ["Ga", 0.5, 0.5, 0.3699], ["Ga", 0.6667, 0.8333, 0.3699], ["Ga", 0.5, 0.0, 0.3699], ["Ga", 0.6667, 0.3333, 0.3699], ["Ga", 0.8333, 0.6667, 0.3699], ["Ga", 0.8333, 0.1667, 0.3699], ["N", 0.1667, 0.6667, 0.3565], ["N", 0.3333, 1.0, 0.3565], ["N", 0.1667, 0.1667, 0.3565], ["N", 0.3333, 0.5, 0.3565], ["N", 0.5, 0.8333, 0.3565], ["N", 0.5, 0.3333, 0.3565], ["N", 0.6667, 0.6667, 0.3565], ["N", 0.8333, 1.0, 0.3565], ["N", 0.6667, 0.1667, 0.3565], ["N", 0.8333, 0.5, 0.3565], ["N", 0.0, 0.8333, 0.3565], ["N", 1.0, 0.3333, 0.3565], ["H", 0.3333, 1.0, 0.3351], ["H", 0.1667, 0.1667, 0.3351], ["H", 0.3333, 0.5, 0.3351], ["H", 0.5, 0.8333, 0.3351], ["H", 0.6667, 0.6667, 0.3351], ["H", 0.6667, 0.1667, 0.3351], ["H", 0.8333, 0.5, 0.3351], ["H", 0.0, 0.8333, 0.3351], ["H", 1.0, 0.3333, 0.3351], ["Ga", 0.0003, 0.4954, 0.0018], ["Ga", 0.1688, 0.8316, 0.0002], ["Ga", 0.9995, 0.9985, 0.007], ["Ga", 0.1687, 0.3354, 0.0007], ["Ga", 0.3343, 0.6667, 0.0072], ["Ga", 0.3337, 0.1683, 0.9977], ["Ga", 0.5055, 0.501, 0.9988], ["Ga", 0.6691, 0.8346, 0.999], ["Ga", 0.497, 0.0027, 0.9989], ["Ga", 0.6668, 0.3309, 0.0007], ["Ga", 0.8358, 0.6583, 0.9952], ["Ga", 0.836, 0.1692, 0.9999], ["N", 0.1674, 0.6663, 0.0149], ["N", 0.3307, 0.0018, 0.0131], ["N", 0.1675, 0.1667, 0.0135], ["N", 0.3381, 0.5011, 0.014], ["N", 0.5014, 0.8357, 0.0132], ["N", 0.4978, 0.3319, 0.0132], ["N", 0.6733, 0.6677, 0.0116], ["N", 0.8335, 0.0004, 0.0141], ["N", 0.6665, 0.1632, 0.0137], ["N", 0.8348, 0.4993, 0.0137], ["N", 0.9982, 0.8289, 0.0122], ["N", 0.0026, 0.3311, 0.0148], ["Ga", 0.1655, 0.6666, 0.0556], ["Ga", 0.3335, 0.0011, 0.0538], ["Ga", 0.1689, 0.168, 0.0549], ["Ga", 0.3346, 0.4989, 0.0552], ["Ga", 0.5021, 0.8358, 0.0547], ["Ga", 0.4996, 0.3329, 0.0539], ["Ga", 0.6684, 0.6667, 0.053], ["Ga", 0.8319, 0.0004, 0.0551], ["Ga", 0.6667, 0.1665, 0.0541], ["Ga", 0.8329, 0.5003, 0.0541], ["Ga", 0.9988, 0.8301, 0.0543], ["Ga", 0.9999, 0.3326, 0.0548], ["N", 0.0, 0.5, 0.0678], ["N", 0.1667, 0.8333, 0.0678], ["N", 0.0, 0.0, 0.0678], ["N", 0.1667, 0.3333, 0.0678], ["N", 0.3333, 0.6667, 0.0678], ["N", 0.3333, 0.1667, 0.0678], ["N", 0.5, 0.5, 0.0678], ["N", 0.6667, 0.8333, 0.0678], ["N", 0.5, 0.0, 0.0678], ["N", 0.6667, 0.3333, 0.0678], ["N", 0.8333, 0.6667, 0.0678], ["N", 0.8333, 0.1667, 0.0678], ["Ga", 0.0, 0.5, 0.1087], ["Ga", 0.1667, 0.8333, 0.1087], ["Ga", 0.0, 0.0, 0.1087], ["Ga", 0.1667, 0.3333, 0.1087], ["Ga", 0.3333, 0.6667, 0.1087], ["Ga", 0.3333, 0.1667, 0.1087], ["Ga", 0.5, 0.5, 0.1087], ["Ga", 0.6667, 0.8333, 0.1087], ["Ga", 0.5, 0.0, 0.1087], ["Ga", 0.6667, 0.3333, 0.1087], ["Ga", 0.8333, 0.6667, 0.1087], ["Ga", 0.8333, 0.1667, 0.1087], ["N", 0.1667, 0.6667, 0.1221], ["N", 0.3333, 1.0, 0.1221], ["N", 0.1667, 0.1667, 0.1221], ["N", 0.3333, 0.5, 0.1221], ["N", 0.5, 0.8333, 0.1221], ["N", 0.5, 0.3333, 0.1221], ["N", 0.6667, 0.6667, 0.1221], ["N", 0.8333, 1.0, 0.1221], ["N", 0.6667, 0.1667, 0.1221], ["N", 0.8333, 0.5, 0.1221], ["N", 0.0, 0.8333, 0.1221], ["N", 1.0, 0.3333, 0.1221], ["Ga", 0.1667, 0.6667, 0.1631], ["Ga", 0.3333, 1.0, 0.1631], ["Ga", 0.1667, 0.1667, 0.1631], ["Ga", 0.3333, 0.5, 0.1631], ["Ga", 0.5, 0.8333, 0.1631], ["Ga", 0.5, 0.3333, 0.1631], ["Ga", 0.6667, 0.6667, 0.1631], ["Ga", 0.8333, 1.0, 0.1631], ["Ga", 0.6667, 0.1667, 0.1631], ["Ga", 0.8333, 0.5, 0.1631], ["Ga", 0.0, 0.8333, 0.1631], ["Ga", 1.0, 0.3333, 0.1631], ["N", 0.0, 0.5, 0.1765], ["N", 0.1667, 0.8333, 0.1765], ["N", 0.0, 0.0, 0.1765], ["N", 0.1667, 0.3333, 0.1765], ["N", 0.3333, 0.6667, 0.1765], ["N", 0.3333, 0.1667, 0.1765], ["N", 0.5, 0.5, 0.1765], ["N", 0.6667, 0.8333, 0.1765], ["N", 0.5, 0.0, 0.1765], ["N", 0.6667, 0.3333, 0.1765], ["N", 0.8333, 0.6667, 0.1765], ["N", 0.8333, 0.1667, 0.1765], ["Ga", 0.0, 0.5, 0.2175], ["Ga", 0.1667, 0.8333, 0.2175], ["Ga", 0.0, 0.0, 0.2175], ["Ga", 0.1667, 0.3333, 0.2175], ["Ga", 0.3333, 0.6667, 0.2175], ["Ga", 0.3333, 0.1667, 0.2175], ["Ga", 0.5, 0.5, 0.2175], ["Ga", 0.6667, 0.8333, 0.2175], ["Ga", 0.5, 0.0, 0.2175], ["Ga", 0.6667, 0.3333, 0.2175], ["Ga", 0.8333, 0.6667, 0.2175], ["Ga", 0.8333, 0.1667, 0.2175], ["N", 0.1667, 0.6667, 0.2309], ["N", 0.3333, 1.0, 0.2309], ["N", 0.1667, 0.1667, 0.2309], ["N", 0.3333, 0.5, 0.2309], ["N", 0.5, 0.8333, 0.2309], ["N", 0.5, 0.3333, 0.2309], ["N", 0.6667, 0.6667, 0.2309], ["N", 0.8333, 1.0, 0.2309], ["N", 0.6667, 0.1667, 0.2309], ["N", 0.8333, 0.5, 0.2309], ["N", 0.0, 0.8333, 0.2309], ["N", 1.0, 0.3333, 0.2309], ["H", 0.3333, 1.0, 0.2522], ["H", 0.1667, 0.1667, 0.2522], ["H", 0.3333, 0.5, 0.2522], ["H", 0.5, 0.8333, 0.2522], ["H", 0.6667, 0.6667, 0.2522], ["H", 0.6667, 0.1667, 0.2522], ["H", 0.8333, 0.5, 0.2522], ["H", 0.0, 0.8333, 0.2522], ["H", 1.0, 0.3333, 0.2522], ["O", 0.9911, 0.9981, 0.625], ["Hf", 0.6097, 0.675, 0.7006], ["O", 0.3542, 0.1105, 0.7921], ["O", 0.1922, 0.3391, 0.6272], ["O", 0.1895, 0.302, 0.9085], ["O", 0.3354, 0.3824, 0.8504], ["O", 0.3258, 0.1007, 0.738], ["Dy", 0.0254, 0.3322, 0.9351], ["O", 0.0495, 0.7046, 0.697], ["Dy", 0.8457, 0.3082, 0.6594], ["O", 0.4957, 0.4972, 0.6262], ["O", 0.676, 0.857, 0.9616], ["Dy", 0.6722, 0.7029, 0.931], ["O", 0.6207, 0.3621, 0.7241], ["O", 0.9024, 0.4497, 0.9137], ["O", 0.3487, 0.8884, 0.6793], ["O", 0.1958, 0.0662, 0.8924], ["Dy", 0.8554, 0.2901, 0.8757], ["O", 0.0954, 0.4698, 0.6761], ["Hf", 0.0166, 0.8882, 0.8839], ["Hf", 0.6641, 0.5116, 0.6484], ["O", 0.7481, 0.7621, 0.7798], ["O", 0.4135, 0.6487, 0.6823], ["Dy", 0.4916, 0.8508, 0.8252], ["O", 0.5191, 0.2925, 0.8495], ["Dy", 0.7569, 0.9599, 0.8769], ["Hf", 0.694, 0.391, 0.9255], ["O", 0.2387, 0.3352, 0.6831], ["Hf", 0.3464, 0.3529, 0.9366], ["O", 0.0265, 0.4966, 0.9647], ["O", 0.7465, 0.7125, 0.668], ["Dy", 0.4941, 0.1065, 0.8737], ["O", 0.2669, 0.8208, 0.737], ["O", 0.4039, 0.9195, 0.905], ["O", 0.3085, 0.8368, 0.7922], ["O", 0.8735, 0.3332, 0.7165], ["O", 0.5817, 0.0365, 0.7523], ["O", 0.3335, 0.1516, 0.6826], ["O", 0.3427, 0.6471, 0.6281], ["O", 0.5929, 0.8427, 0.9087], ["Hf", 0.3413, 0.4904, 0.6518], ["Hf", 0.0769, 0.3323, 0.7048], ["Dy", 0.4889, 0.8394, 0.6528], ["O", 0.6637, 0.328, 0.9634], ["O", 0.6553, 0.3305, 0.6299], ["O", 0.4761, 0.3131, 0.9114], ["Hf", 0.5466, 0.6046, 0.7777], ["O", 0.0674, 0.3373, 0.8575], ["Dy", 0.5275, 0.4648, 0.8773], ["O", 0.9903, 0.1319, 0.7861], ["O", 0.8702, 0.1577, 0.9048], ["O", 0.0024, 0.8222, 0.845], ["O", 0.8028, 0.4877, 0.6743], ["O", 0.1393, 0.8003, 0.6272], ["Dy", 0.1545, 0.0868, 0.7652], ["Dy", 0.66, 0.0363, 0.9367], ["O", 0.6573, 0.2151, 0.907], ["O", 0.2668, 0.3503, 0.7937], ["Hf", 0.3814, 0.7182, 0.8999], ["Dy", 0.1952, 0.9454, 0.7037], ["O", 0.5162, 0.4791, 0.6797], ["Dy", 0.2058, 0.9255, 0.8222], ["O", 0.68, 0.101, 0.8579], ["O", 0.8196, 0.632, 0.623], ["O", 0.9684, 0.038, 0.8604], ["O", 0.5057, 0.5056, 0.9604], ["O", 0.6504, 0.1429, 0.6767], ["O", 0.1456, 0.4902, 0.7386], ["Dy", 0.2884, 0.9817, 0.933], ["O", 0.4828, 0.9841, 0.624], ["Hf", 0.1066, 0.331, 0.7729], ["O", 0.0386, 0.8806, 0.7882], ["Hf", 0.3949, 0.2807, 0.8174], ["O", 0.3126, 0.1729, 0.959], ["O", 0.8485, 0.1734, 0.6284], ["O", 0.1613, 0.2585, 0.7378], ["Hf", 0.8975, 0.7632, 0.7543], ["O", 0.0986, 0.4772, 0.7972], ["O", 0.851, 0.1762, 0.9621], ["Dy", 0.7125, 0.0933, 0.7141], ["O", 0.193, 0.3483, 0.963], ["O", 0.0304, 0.9318, 0.7346], ["O", 0.3817, 0.9462, 0.8443], ["O", 0.6957, 0.8642, 0.8351], ["O", 0.4298, 0.6563, 0.8007], ["Hf", 0.8139, 0.4853, 0.7169], ["O", 0.5468, 0.4546, 0.7982], ["Dy", 0.9801, 0.7474, 0.6565], ["Hf", 0.0355, 0.6383, 0.9359], ["O", 0.0399, 0.9528, 0.6751], ["O", 0.9207, 0.1595, 0.687], ["O", 0.1997, 0.615, 0.9201], ["O", 0.1634, 0.8102, 0.9624], ["O", 0.3355, 0.1621, 0.6248], ["Dy", 0.2282, 0.6758, 0.6982], ["O", 0.3655, 0.6872, 0.8586], ["O", 0.0902, 0.7992, 0.9097], ["O", 0.479, 0.0041, 0.9611], ["O", 0.493, 0.5633, 0.7374], ["O", 0.4477, 0.5637, 0.9088], ["Dy", 0.1737, 0.1484, 0.6511], ["O", 0.2067, 0.124, 0.8339], ["O", 0.8509, 0.6411, 0.9566], ["O", 0.7643, 0.6593, 0.7232], ["O", 0.8443, 0.8512, 0.9032], ["O", 0.6651, 0.8812, 0.6949], ["Dy", 0.8375, 0.9589, 0.6577], ["Hf", 0.153, 0.214, 0.869], ["Dy", 0.468, 0.1211, 0.653], ["O", 0.7106, 0.555, 0.903], ["Dy", 0.1427, 0.6467, 0.7671], ["O", 0.6645, 0.8535, 0.6278], ["Hf", 0.3946, 0.9899, 0.7608], ["Dy", 0.9013, 0.9326, 0.8165], ["O", 0.9331, 0.602, 0.7545], ["Dy", 0.4071, 0.3188, 0.7144], ["Dy", 0.247, 0.5, 0.8309]]}, "structure_after_r2scan": {"lattice_angstrom": [[9.567, 5.524, 0.0], [-9.567, 5.524, 0.0], [0.0, 0.0, 47.771]], "sites_fractional": [["Ga", 0.0016, 0.5006, 0.5803], ["Ga", 0.1644, 0.8325, 0.5899], ["Ga", 0.9972, 0.9991, 0.5869], ["Ga", 0.1697, 0.333, 0.5884], ["Ga", 0.3353, 0.665, 0.5889], ["Ga", 0.332, 0.1641, 0.5867], ["Ga", 0.4989, 0.5, 0.5865], ["Ga", 0.6672, 0.837, 0.5893], ["Ga", 0.4963, 0.9969, 0.5862], ["Ga", 0.6628, 0.3289, 0.5897], ["Ga", 0.8335, 0.6671, 0.5854], ["Ga", 0.8321, 0.1635, 0.5901], ["N", 0.1702, 0.6673, 0.5743], ["N", 0.3287, 0.9961, 0.5735], ["N", 0.1659, 0.1669, 0.5738], ["N", 0.3328, 0.4995, 0.5738], ["N", 0.4986, 0.8302, 0.574], ["N", 0.5014, 0.3336, 0.5742], ["N", 0.6656, 0.6687, 0.5742], ["N", 0.8313, 0.0009, 0.5738], ["N", 0.6671, 0.1669, 0.575], ["N", 0.8305, 0.4948, 0.5738], ["N", 0.9996, 0.8329, 0.5735], ["N", 0.0013, 0.3318, 0.5748], ["Ga", 0.1698, 0.6695, 0.5329], ["Ga", 0.3324, 0.9993, 0.5332], ["Ga", 0.1666, 0.1666, 0.5333], ["Ga", 0.3331, 0.5001, 0.5333], ["Ga", 0.5003, 0.8327, 0.5335], ["Ga", 0.5003, 0.3332, 0.5334], ["Ga", 0.666, 0.6679, 0.5334], ["Ga", 0.8326, 0.9998, 0.5335], ["Ga", 0.6672, 0.167, 0.5339], ["Ga", 0.8309, 0.4987, 0.5324], ["Ga", 0.001, 0.8342, 0.5332], ["Ga", 0.0001, 0.3305, 0.533], ["N", 0.0, 0.5, 0.5196], ["N", 0.1667, 0.8333, 0.5196], ["N", 0.0, 0.0, 0.5196], ["N", 0.1667, 0.3333, 0.5196], ["N", 0.3333, 0.6667, 0.5196], ["N", 0.3333, 0.1667, 0.5196], ["N", 0.5, 0.5, 0.5196], ["N", 0.6667, 0.8333, 0.5196], ["N", 0.5, 0.0, 0.5196], ["N", 0.6667, 0.3333, 0.5196], ["N", 0.8333, 0.6667, 0.5196], ["N", 0.8333, 0.1667, 0.5196], ["Ga", 0.0, 0.5, 0.4786], ["Ga", 0.1667, 0.8333, 0.4786], ["Ga", 0.0, 0.0, 0.4786], ["Ga", 0.1667, 0.3333, 0.4786], ["Ga", 0.3333, 0.6667, 0.4786], ["Ga", 0.3333, 0.1667, 0.4786], ["Ga", 0.5, 0.5, 0.4786], ["Ga", 0.6667, 0.8333, 0.4786], ["Ga", 0.5, 0.0, 0.4786], ["Ga", 0.6667, 0.3333, 0.4786], ["Ga", 0.8333, 0.6667, 0.4786], ["Ga", 0.8333, 0.1667, 0.4786], ["N", 0.1667, 0.6667, 0.4652], ["N", 0.3333, 1.0, 0.4652], ["N", 0.1667, 0.1667, 0.4652], ["N", 0.3333, 0.5, 0.4652], ["N", 0.5, 0.8333, 0.4652], ["N", 0.5, 0.3333, 0.4652], ["N", 0.6667, 0.6667, 0.4652], ["N", 0.8333, 1.0, 0.4652], ["N", 0.6667, 0.1667, 0.4652], ["N", 0.8333, 0.5, 0.4652], ["N", 0.0, 0.8333, 0.4652], ["N", 1.0, 0.3333, 0.4652], ["Ga", 0.1667, 0.6667, 0.4242], ["Ga", 0.3333, 1.0, 0.4242], ["Ga", 0.1667, 0.1667, 0.4242], ["Ga", 0.3333, 0.5, 0.4242], ["Ga", 0.5, 0.8333, 0.4242], ["Ga", 0.5, 0.3333, 0.4242], ["Ga", 0.6667, 0.6667, 0.4242], ["Ga", 0.8333, 1.0, 0.4242], ["Ga", 0.6667, 0.1667, 0.4242], ["Ga", 0.8333, 0.5, 0.4242], ["Ga", 0.0, 0.8333, 0.4242], ["Ga", 1.0, 0.3333, 0.4242], ["N", 0.0, 0.5, 0.4108], ["N", 0.1667, 0.8333, 0.4108], ["N", 0.0, 0.0, 0.4108], ["N", 0.1667, 0.3333, 0.4108], ["N", 0.3333, 0.6667, 0.4108], ["N", 0.3333, 0.1667, 0.4108], ["N", 0.5, 0.5, 0.4108], ["N", 0.6667, 0.8333, 0.4108], ["N", 0.5, 0.0, 0.4108], ["N", 0.6667, 0.3333, 0.4108], ["N", 0.8333, 0.6667, 0.4108], ["N", 0.8333, 0.1667, 0.4108], ["Ga", 0.0, 0.5, 0.3699], ["Ga", 0.1667, 0.8333, 0.3699], ["Ga", 0.0, 0.0, 0.3699], ["Ga", 0.1667, 0.3333, 0.3699], ["Ga", 0.3333, 0.6667, 0.3699], ["Ga", 0.3333, 0.1667, 0.3699], ["Ga", 0.5, 0.5, 0.3699], ["Ga", 0.6667, 0.8333, 0.3699], ["Ga", 0.5, 0.0, 0.3699], ["Ga", 0.6667, 0.3333, 0.3699], ["Ga", 0.8333, 0.6667, 0.3699], ["Ga", 0.8333, 0.1667, 0.3699], ["N", 0.1667, 0.6667, 0.3565], ["N", 0.3333, 1.0, 0.3565], ["N", 0.1667, 0.1667, 0.3565], ["N", 0.3333, 0.5, 0.3565], ["N", 0.5, 0.8333, 0.3565], ["N", 0.5, 0.3333, 0.3565], ["N", 0.6667, 0.6667, 0.3565], ["N", 0.8333, 1.0, 0.3565], ["N", 0.6667, 0.1667, 0.3565], ["N", 0.8333, 0.5, 0.3565], ["N", 0.0, 0.8333, 0.3565], ["N", 1.0, 0.3333, 0.3565], ["H", 0.3333, 1.0, 0.3351], ["H", 0.1667, 0.1667, 0.3351], ["H", 0.3333, 0.5, 0.3351], ["H", 0.5, 0.8333, 0.3351], ["H", 0.6667, 0.6667, 0.3351], ["H", 0.6667, 0.1667, 0.3351], ["H", 0.8333, 0.5, 0.3351], ["H", 0.0, 0.8333, 0.3351], ["H", 1.0, 0.3333, 0.3351], ["Ga", 0.0004, 0.4966, 0.0013], ["Ga", 0.169, 0.8327, 0.9998], ["Ga", 0.9998, 0.9997, 0.0067], ["Ga", 0.1683, 0.3359, 0.0005], ["Ga", 0.3341, 0.6674, 0.0066], ["Ga", 0.3338, 0.169, 0.9975], ["Ga", 0.5053, 0.502, 0.9984], ["Ga", 0.6692, 0.8357, 0.9986], ["Ga", 0.4969, 0.0031, 0.9983], ["Ga", 0.6668, 0.332, 0.0004], ["Ga", 0.8357, 0.6595, 0.9951], ["Ga", 0.8362, 0.1702, 0.9994], ["N", 0.1674, 0.6673, 0.0146], ["N", 0.3312, 0.0027, 0.0129], ["N", 0.168, 0.1677, 0.0134], ["N", 0.338, 0.5018, 0.0137], ["N", 0.5013, 0.8363, 0.013], ["N", 0.498, 0.3331, 0.013], ["N", 0.673, 0.6686, 0.0115], ["N", 0.8338, 0.0015, 0.0139], ["N", 0.6666, 0.1641, 0.0134], ["N", 0.8349, 0.5, 0.0135], ["N", 0.9986, 0.8301, 0.0122], ["N", 0.0025, 0.3322, 0.0145], ["Ga", 0.1655, 0.6666, 0.0553], ["Ga", 0.3337, 0.0013, 0.0536], ["Ga", 0.1689, 0.1682, 0.0547], ["Ga", 0.3346, 0.4991, 0.0549], ["Ga", 0.502, 0.8359, 0.0544], ["Ga", 0.4996, 0.3331, 0.0536], ["Ga", 0.6683, 0.6667, 0.0528], ["Ga", 0.8319, 0.0006, 0.0548], ["Ga", 0.6666, 0.1665, 0.0539], ["Ga", 0.8329, 0.5003, 0.0539], ["Ga", 0.9988, 0.8302, 0.0541], ["Ga", 0.9998, 0.3328, 0.0546], ["N", 0.0, 0.5, 0.0678], ["N", 0.1667, 0.8333, 0.0678], ["N", 0.0, 0.0, 0.0678], ["N", 0.1667, 0.3333, 0.0678], ["N", 0.3333, 0.6667, 0.0678], ["N", 0.3333, 0.1667, 0.0678], ["N", 0.5, 0.5, 0.0678], ["N", 0.6667, 0.8333, 0.0678], ["N", 0.5, 0.0, 0.0678], ["N", 0.6667, 0.3333, 0.0678], ["N", 0.8333, 0.6667, 0.0678], ["N", 0.8333, 0.1667, 0.0678], ["Ga", 0.0, 0.5, 0.1087], ["Ga", 0.1667, 0.8333, 0.1087], ["Ga", 0.0, 0.0, 0.1087], ["Ga", 0.1667, 0.3333, 0.1087], ["Ga", 0.3333, 0.6667, 0.1087], ["Ga", 0.3333, 0.1667, 0.1087], ["Ga", 0.5, 0.5, 0.1087], ["Ga", 0.6667, 0.8333, 0.1087], ["Ga", 0.5, 0.0, 0.1087], ["Ga", 0.6667, 0.3333, 0.1087], ["Ga", 0.8333, 0.6667, 0.1087], ["Ga", 0.8333, 0.1667, 0.1087], ["N", 0.1667, 0.6667, 0.1221], ["N", 0.3333, 1.0, 0.1221], ["N", 0.1667, 0.1667, 0.1221], ["N", 0.3333, 0.5, 0.1221], ["N", 0.5, 0.8333, 0.1221], ["N", 0.5, 0.3333, 0.1221], ["N", 0.6667, 0.6667, 0.1221], ["N", 0.8333, 1.0, 0.1221], ["N", 0.6667, 0.1667, 0.1221], ["N", 0.8333, 0.5, 0.1221], ["N", 0.0, 0.8333, 0.1221], ["N", 1.0, 0.3333, 0.1221], ["Ga", 0.1667, 0.6667, 0.1631], ["Ga", 0.3333, 1.0, 0.1631], ["Ga", 0.1667, 0.1667, 0.1631], ["Ga", 0.3333, 0.5, 0.1631], ["Ga", 0.5, 0.8333, 0.1631], ["Ga", 0.5, 0.3333, 0.1631], ["Ga", 0.6667, 0.6667, 0.1631], ["Ga", 0.8333, 1.0, 0.1631], ["Ga", 0.6667, 0.1667, 0.1631], ["Ga", 0.8333, 0.5, 0.1631], ["Ga", 0.0, 0.8333, 0.1631], ["Ga", 1.0, 0.3333, 0.1631], ["N", 0.0, 0.5, 0.1765], ["N", 0.1667, 0.8333, 0.1765], ["N", 0.0, 0.0, 0.1765], ["N", 0.1667, 0.3333, 0.1765], ["N", 0.3333, 0.6667, 0.1765], ["N", 0.3333, 0.1667, 0.1765], ["N", 0.5, 0.5, 0.1765], ["N", 0.6667, 0.8333, 0.1765], ["N", 0.5, 0.0, 0.1765], ["N", 0.6667, 0.3333, 0.1765], ["N", 0.8333, 0.6667, 0.1765], ["N", 0.8333, 0.1667, 0.1765], ["Ga", 0.0, 0.5, 0.2175], ["Ga", 0.1667, 0.8333, 0.2175], ["Ga", 0.0, 0.0, 0.2175], ["Ga", 0.1667, 0.3333, 0.2175], ["Ga", 0.3333, 0.6667, 0.2175], ["Ga", 0.3333, 0.1667, 0.2175], ["Ga", 0.5, 0.5, 0.2175], ["Ga", 0.6667, 0.8333, 0.2175], ["Ga", 0.5, 0.0, 0.2175], ["Ga", 0.6667, 0.3333, 0.2175], ["Ga", 0.8333, 0.6667, 0.2175], ["Ga", 0.8333, 0.1667, 0.2175], ["N", 0.1667, 0.6667, 0.2309], ["N", 0.3333, 1.0, 0.2309], ["N", 0.1667, 0.1667, 0.2309], ["N", 0.3333, 0.5, 0.2309], ["N", 0.5, 0.8333, 0.2309], ["N", 0.5, 0.3333, 0.2309], ["N", 0.6667, 0.6667, 0.2309], ["N", 0.8333, 1.0, 0.2309], ["N", 0.6667, 0.1667, 0.2309], ["N", 0.8333, 0.5, 0.2309], ["N", 0.0, 0.8333, 0.2309], ["N", 1.0, 0.3333, 0.2309], ["H", 0.3333, 1.0, 0.2522], ["H", 0.1667, 0.1667, 0.2522], ["H", 0.3333, 0.5, 0.2522], ["H", 0.5, 0.8333, 0.2522], ["H", 0.6667, 0.6667, 0.2522], ["H", 0.6667, 0.1667, 0.2522], ["H", 0.8333, 0.5, 0.2522], ["H", 0.0, 0.8333, 0.2522], ["H", 1.0, 0.3333, 0.2522], ["O", 0.9928, 0.0018, 0.6247], ["Hf", 0.6107, 0.6783, 0.7002], ["O", 0.3516, 0.1134, 0.7919], ["O", 0.1957, 0.3429, 0.6268], ["O", 0.1901, 0.3063, 0.9082], ["O", 0.3327, 0.3827, 0.8501], ["O", 0.3256, 0.1049, 0.7377], ["Dy", 0.025, 0.3347, 0.9346], ["O", 0.0531, 0.7098, 0.6961], ["Dy", 0.848, 0.3107, 0.6599], ["O", 0.4971, 0.4994, 0.6259], ["O", 0.6757, 0.8594, 0.9613], ["Dy", 0.6683, 0.7049, 0.9302], ["O", 0.6195, 0.3648, 0.7229], ["O", 0.9006, 0.452, 0.9134], ["O", 0.3494, 0.8934, 0.6787], ["O", 0.1927, 0.0686, 0.8919], ["Dy", 0.8556, 0.2954, 0.8754], ["O", 0.0975, 0.4736, 0.6757], ["Hf", 0.0136, 0.8901, 0.8836], ["Hf", 0.6641, 0.5124, 0.6486], ["O", 0.7473, 0.7646, 0.7794], ["O", 0.4156, 0.6538, 0.6818], ["Dy", 0.4891, 0.8514, 0.8247], ["O", 0.518, 0.2949, 0.8492], ["Dy", 0.7559, 0.9643, 0.8762], ["Hf", 0.6914, 0.3906, 0.9253], ["O", 0.2393, 0.3394, 0.683], ["Hf", 0.344, 0.3516, 0.9366], ["O", 0.0269, 0.4988, 0.9642], ["O", 0.7461, 0.7157, 0.6675], ["Dy", 0.4957, 0.1104, 0.8732], ["O", 0.2671, 0.8247, 0.7366], ["O", 0.4024, 0.9216, 0.904], ["O", 0.3089, 0.8407, 0.7919], ["O", 0.8719, 0.3344, 0.7152], ["O", 0.5788, 0.038, 0.7513], ["O", 0.3321, 0.1549, 0.6823], ["O", 0.348, 0.6522, 0.6278], ["O", 0.5924, 0.8464, 0.9082], ["Hf", 0.3434, 0.4943, 0.6518], ["Hf", 0.0775, 0.337, 0.7048], ["Dy", 0.4935, 0.845, 0.653], ["O", 0.6619, 0.3276, 0.9632], ["O", 0.6547, 0.3316, 0.6297], ["O", 0.4734, 0.3131, 0.911], ["Hf", 0.5463, 0.6081, 0.7774], ["O", 0.0649, 0.339, 0.8571], ["Dy", 0.5243, 0.4644, 0.8773], ["O", 0.9878, 0.1332, 0.7856], ["O", 0.8719, 0.1618, 0.9041], ["O", 0.0004, 0.8242, 0.8447], ["O", 0.806, 0.4919, 0.6741], ["O", 0.1349, 0.7971, 0.6265], ["Dy", 0.1542, 0.0898, 0.7652], ["Dy", 0.6607, 0.0384, 0.9363], ["O", 0.657, 0.2153, 0.9071], ["O", 0.2619, 0.3494, 0.7939], ["Hf", 0.3806, 0.7209, 0.8994], ["Dy", 0.195, 0.9484, 0.7036], ["O", 0.516, 0.4826, 0.6794], ["Dy", 0.2055, 0.929, 0.8221], ["O", 0.6817, 0.1078, 0.8578], ["O", 0.817, 0.6329, 0.6227], ["O", 0.9666, 0.0395, 0.86], ["O", 0.504, 0.5063, 0.96], ["O", 0.6514, 0.1401, 0.6759], ["O", 0.1449, 0.4951, 0.7381], ["Dy", 0.2877, 0.9819, 0.9324], ["O", 0.4809, 0.9852, 0.6237], ["Hf", 0.1042, 0.3326, 0.7729], ["O", 0.0387, 0.8824, 0.7878], ["Hf", 0.3928, 0.283, 0.8173], ["O", 0.312, 0.1724, 0.9588], ["O", 0.8508, 0.1798, 0.6278], ["O", 0.161, 0.2623, 0.7377], ["Hf", 0.898, 0.7664, 0.7542], ["O", 0.099, 0.4806, 0.7968], ["O", 0.8511, 0.1781, 0.9615], ["Dy", 0.7138, 0.0945, 0.7138], ["O", 0.1908, 0.3473, 0.9628], ["O", 0.0298, 0.9354, 0.7344], ["O", 0.3829, 0.9504, 0.8439], ["O", 0.6953, 0.8695, 0.8344], ["O", 0.4275, 0.657, 0.8003], ["Hf", 0.8131, 0.4881, 0.7168], ["O", 0.5425, 0.4543, 0.7972], ["Dy", 0.9785, 0.749, 0.6564], ["Hf", 0.0334, 0.641, 0.9357], ["O", 0.0398, 0.9548, 0.6746], ["O", 0.9229, 0.1642, 0.6862], ["O", 0.1983, 0.6188, 0.9195], ["O", 0.1628, 0.8127, 0.962], ["O", 0.3338, 0.1608, 0.6247], ["Dy", 0.2303, 0.6805, 0.6982], ["O", 0.3652, 0.6901, 0.8581], ["O", 0.0881, 0.8016, 0.9094], ["O", 0.4779, 0.0025, 0.9605], ["O", 0.4952, 0.5683, 0.737], ["O", 0.4483, 0.568, 0.9081], ["Dy", 0.1745, 0.1526, 0.6512], ["O", 0.2022, 0.1251, 0.8331], ["O", 0.8511, 0.6438, 0.9565], ["O", 0.7671, 0.6632, 0.7224], ["O", 0.8394, 0.8506, 0.9022], ["O", 0.6658, 0.8846, 0.6943], ["Dy", 0.8396, 0.9618, 0.6578], ["Hf", 0.1505, 0.2154, 0.8688], ["Dy", 0.4672, 0.1216, 0.6534], ["O", 0.7084, 0.5549, 0.903], ["Dy", 0.1421, 0.6503, 0.7671], ["O", 0.668, 0.8592, 0.6274], ["Hf", 0.3937, 0.9932, 0.7607], ["Dy", 0.9021, 0.9359, 0.8162], ["O", 0.9342, 0.6054, 0.7537], ["Dy", 0.4036, 0.3209, 0.7142], ["Dy", 0.2451, 0.501, 0.8306]]}, "definitions": "The barrier for holes is the channel's valence edge less the insulator's, and that for electrons is the insulator's conduction edge less the channel's. By our own rule, the glass's valence edge passes over one filled level for every 20 anions, which in oxides usually puts it 0.2 to 0.7 eV under the highest, and with nitrogen can put it further. Its conduction edge passes over up to as many empty levels that are spread over fewer than ten atoms.", "run_times": ["r²SCAN and HSE06 on the channel's crystal in our DFT code (4 atoms): 11 s on 16 vCPUs (Intel Xeon).", "melt, quench and vibrations of the glass with PET-MAD, 6 runs (100 atoms): 856 to 1,541 s each on 4 vCPUs (AMD EPYC, Intel Xeon).", "r²SCAN relaxation of the glass in our DFT code, 6 runs (100 atoms): 119 to 404 s each on 16 vCPUs (AMD EPYC, Intel Xeon).", "levels of the glass in our DFT code, once with HSE06 and twice with dielectric-dependent PBE0, 6 runs (100 atoms): 365 to 754 s each on 16 vCPUs (AMD EPYC).", "melt and quench of the insulator on the channel with PET-MAD, 10 runs (285 atoms): 618 to 1,987 s each on 16 vCPUs (AMD EPYC, Intel Xeon).", "r²SCAN relaxation of the stack in our DFT code, 10 runs (375 atoms): 428 to 2,221 s each on 16 vCPUs (Intel Xeon)."]}